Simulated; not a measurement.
{"film": "amorphous In–Sn oxide (In:Sn = 5:1)", "defect": "one H in an oxygen vacancy", "series": "Single H atoms in oxygen vacancies in amorphous In–Sn oxide (In:Sn = 5:1), from site to site", "method": "Plane-wave PAW DFT in our DFT code, at the one k-point (¼, ¼, ¼) and at the film's own fixed lattice. r²SCAN found the structures, with the middle of a smooth cutoff at 330 eV in the searches and then at 540 eV. HSE06, DD-PBE0 and HISS are single points at those structures, at 510 eV. DD-PBE0 has 1/ε∞ = 0.242 of exact exchange, by the film's calculated ε∞, and HISS is a double range-separated hybrid. An even number of electrons was relaxed without spin, and then tested for a lower magnetic state in r²SCAN, but in the hybrids only at saddles with a narrow gap. \"HSE06, relaxed\" is no single point, but has each structure converged again in HSE06. At each charge DFT relaxed starting structures about the site, and for a full shell that stayed there a learned potential proposed more. The lowest form at the site was taken, which needn't be the lowest in the cell. Where hops were searched, it then settled, step by step, into any lower minimum that it reaches with its electrons kept, either over less than 0.2 eV or, if that minimum is no hop away, by a way no higher than its lowest hop. Values are for the settled form unless they say otherwise. Only forms with the H on metal were searched, and a hydroxyl beside trapped electrons may lie lower, as one did by 1.1 eV in r²SCAN in a cell of amorphous SnO₂. Further electrons count as the defect's if a metal within 4.2 Å of the H has a good share of them, so their trap may be a new bond beside it. Some starts at −1 moved metals, an O or the H by 1 to 3 Å to make room for one, and how fast such a form arises is unknown. The learned potential followed up only the first round of those starts, and only where that gave a new or lower form. A formation energy has the Fermi level at the conduction edge, counts O from ½O₂ and H from ½H₂ at rest, and has Kumagai and Oba's correction for a charge's images. A level (q/q′) is the Fermi level at which those charges tie. Levels are counted from the same method's conduction edge in the perfect cell, with its atoms at rest, so a negative one is in the gap and a positive one in the band. That edge is at Γ, from a 2×2×2 mesh. Electrons that spread over more than a quarter of the atoms are the band's, and give no value. Atoms' shares and charges, lengths and harmonic wavenumbers are r²SCAN's. A free energy adds the ideal gas and three modes for each atom that comes or goes, and no other change in the film's vibrations or edges. To see whether the glass itself had relaxed, each full shell's form was undone, with any missing O put back in the best of up to 25 holes. A form one hop away wasn't, and may include such a gain. It's the end of one of the lowest few hops, and others may end lower. A metal counts as bonded to O and to H within 2.65 and 2.45 Å for In and 2.6 and 2.35 Å for Sn. A bond to O is broken or made if it passes that by 0.15 Å on both sides. Coordinates are in Å from the O, the vacant site, the H or the middle of two H.", "film's_making": "The film is modelled by 6 cubic and periodic cells of 155 atoms, with no surface and no hydrogen of their own. They're fully oxidised (In at +3, Sn at +4), so no cation dopes them, and they have no carriers. A learned potential cooled each from a melt, at 30 K/ps from 1,900 to 700 K, at no pressure. Its cations began mixed at random, and cells so small can't show whether they would separate. 3 more of this film's cells were dropped for beginning to crystallise. r²SCAN relaxed the cells to zero pressure, though a cube keeps a shear stress, mostly of 1 to 2 GPa, and aged them: it put a vacancy (neutral, and +2) or a proton at each O, or a hydride beside each metal atom, relaxed, undid that and relaxed again, and kept forms that were over 0.04 eV lower with no O–O or metal–metal bond. A wider search can still find lower ones. A sputtered or ALD film isn't made so, and its structure may differ.", "known_errors": "A random sample of defects was repeated, across some tens of amorphous oxides of In or Sn with various other cations. At the same structures, 34 r²SCAN levels differed in VASP by 0.03 eV, and 70 formation energies by 0.05 (root mean squares; 2 and 4% of the gap). From each method's conduction edge, 136 levels lay on average 0.53 eV higher in r²SCAN than in the RPA with G₀W₀'s edge, and 0.38 higher in HSE06 (20 and 14% of G₀W₀'s gap). DD-PBE0's and HISS's differed from the RPA's by 2 and 4% of it (root mean squares), though their gaps are 19 and 23% wider. None of those was a one-electron level, or that of a hydroxyl's own search. The following tests are of the same methods in amorphous In–Ga–Zn oxides, and not in this film. At 34 sites r²SCAN's search was repeated with twice the effort and another seed. Of their 60 forms, 49 kept their energy within 0.05 eV. Seven came out lower, by up to 0.4 eV (about 30% of r²SCAN's gap), and four higher, by up to 0.75. Forms in five compositions were relaxed again in cells eight times as large, in r²SCAN at the lower cutoff and with no new search. Some bare vacancies then gave their electrons to the band, and fell by 0.4 to 1.5 eV (30% of r²SCAN's gap or more), so the small cell can hold forms that a film wouldn't. They were all three neutral ones whose filled level lay within 0.3 eV of the conduction edge, three of 13 from there to 0.7, and seven of nine at +1 within 0.6, but none of 13 deeper forms. With electrons kept at the defect, 39 levels moved by 0.05 eV (root mean square; 4% of that gap), and 81 formation energies by 0.06, but 20 others, in which more than five atoms move over 0.5 Å, by 0.18 (15%). Those tests were made before starts that rearrange the film were added at −1. With about twice the starts, that form's energy then stayed within 0.05 eV at 11 of 16 sites, fell at two, by up to 0.7 eV (about half of r²SCAN's gap), and rose at three, by up to 0.5. In cells eight times as large, 20 forms with two electrons trapped beside one H were relaxed again too. Five of the nine whose filled level lay over r²SCAN's conduction edge or within 0.3 eV of it gave them to the band, but none of 11 deeper ones. With their electrons kept, their levels moved by 0.05 eV (root mean square; 3% of r²SCAN's gap).", "lab_check": "Nothing that this method gives for defects in this film has been checked against measurements. Against six measured amorphous oxides with Sn or Mg, HSE06's gaps were on average 31% too narrow, and HISS's and DD-PBE0's 12 and 15% off (root mean squares). What follows is of the same method in oxides of In, Ga and Zn alone. We found no measured thermodynamic level or formation energy of this defect in an amorphous film, so those and their trends with composition are unchecked. In crystalline ZnO, r²SCAN makes H on an O site a shallow donor, as is observed. Five of hydrogen's harmonic wavenumbers in crystalline ZnO and In₂O₃ were 5.3% from measured ones in r²SCAN (root mean square, with the stretches' anharmonicity taken out), which just misses our bar of 5%. This defect's two were 8% low and 5% high. HSE06's gap of amorphous InGaZnO₄ is 21% under measured ones, and DD-PBE0's and HISS's are 8 to 9% over.", "cell": {"atoms": "In50 Sn10 O95", "side_Å": 12.69, "film's_density_g/cm³": 6.92}, "site": "cell 6, site 109 (In3), an O that was chosen at random, apart from its cell's others", "that_O_in_the_perfect_film": {"its_metals_(and_how_many_O_each_has)": "In at 2.10 Å (5 O), In at 2.10 Å (5 O), In at 2.15 Å (6 O)", "Bader_charge_e": -1.3, "electron's_potential_energy_over_the_mean_at_O_eV": 0.17, "atoms_within_3.5_Å_xyz": "O 0.00 0.00 0.00; In -1.31 1.00 1.30; In 1.21 -1.65 0.47; In 0.61 0.42 -2.01; In -2.12 -1.67 -0.70; O -2.85 0.02 0.27; O -0.95 -0.98 -2.52; O 1.91 -1.55 -1.56; O 2.39 -0.28 1.76; O -0.30 -2.93 -0.59; O 0.23 1.51 2.73; O -0.41 2.28 -2.35; O -1.65 2.90 0.44; O 2.56 1.49 -1.62; In 2.12 1.95 1.79"}, "cell's_gap_eV": {"r²SCAN": 1.0, "HSE06": 1.96, "DD-PBE0": 2.58, "HISS": 2.93, "HSE06, relaxed": 2.05}, "calculated_static_permittivity_in_the_correction": 17.0, "charges": [{"charge": "+1", "starting_structures": "28", "hydrogen_is": "H on metal", "hydrogen": [{"nearest_O_Å": 2.789, "its_metals": "In at 2.01 Å (4 O), In at 2.04 Å (4 O)", "Bader_charge_e": -0.5}], "from_the_chosen_site_Å": 0.23, "film's_change": {"furthest_move": "In by 0.28 Å", "bonds_made": "1 In–O"}, "atoms_within_3.5_Å_xyz": "H 0.00 0.00 0.00; In -1.33 1.01 1.12; In 1.19 -1.63 0.25; In 0.67 0.45 -2.38; O 2.37 -0.21 1.45; O -2.79 0.05 0.01; O 1.82 -1.42 -1.77; O 0.24 1.55 2.47; O -0.37 -2.83 -0.78; O -0.96 -0.91 -2.68; In -2.34 -1.78 -0.87; O -1.63 2.89 0.22; In 2.15 2.04 1.56; O -0.43 2.27 -2.52", "H's_wavenumbers_cm⁻¹": [1164, 755, 571], "formation_energy_eV": {"r²SCAN": 2.83, "HSE06": 2.8, "DD-PBE0": 3.07, "HISS": 3.48, "HSE06, relaxed": 2.83}, "of_which_the_images'_correction_in_r²SCAN_eV": 0.09, "a_lower_form_one_hop_away": {"hop": "from H on metal to a hydroxyl", "barrier_in_r²SCAN_eV": 1.16, "formation_energy_eV": {"r²SCAN": 2.11, "HSE06": 1.98, "DD-PBE0": 2.26, "HISS": 2.84, "HSE06, relaxed": 2.02}}, "to_add_for_a_free_energy_eV": {"for its H, against 0.05 bar of H₂": {"100 °C": 0.27}, "note": "Those two gases can't be in equilibrium together. In H₂, water sets a far lower potential for O, which wasn't calculated."}}, {"charge": "0", "starting_structures": "4, of which 2 gave electrons to the conduction band", "hydrogen_is": "H on metal", "hydrogen": [{"nearest_O_Å": 2.73, "its_metals": "In at 1.97 Å (5 O), In at 1.98 Å (5 O)", "Bader_charge_e": -0.5}], "trapped_electrons": {"of_the_highest_filled_level": "In with 5 O has 13% (and gains 0.25 e), In with 5 O has 11% (and gains 0.22 e), In with 5 O has 10% (and gains 0.23 e)", "closest_of_those_metals": "In–In at 3.03 Å, against 3.08 in the perfect film"}, "from_the_chosen_site_Å": 0.51, "film's_change": {"furthest_move": "O by 3.23 Å", "move_over_0.5_Å": "4 O and 2 In", "bonds_broken": "3 In–O", "bonds_made": "5 In–O and 1 Sn–O"}, "trapped_electrons'_Kohn–Sham_level_eV": {"r²SCAN": -0.13, "HSE06": -0.59, "DD-PBE0": -1.18, "HISS": -1.14, "HSE06, relaxed": -0.51}, "formation_energy_eV": {"r²SCAN": 5.75, "HSE06": 5.81, "DD-PBE0": 5.81, "HISS": 6.51, "HSE06, relaxed": 5.77}}, {"charge": "−1", "starting_structures": "97, of which 78 gave electrons to the conduction band, 7 trapped their charge elsewhere in the film and 1 went to another place or bonding", "hydrogen_is": "H on metal", "hydrogen": [{"nearest_O_Å": 2.707, "its_metals": "In at 1.96 Å (5 O), In at 1.97 Å (5 O)", "Bader_charge_e": -0.5}], "trapped_electrons": {"of_the_highest_filled_level": "In with 5 O has 12% (and gains 0.41 e), In with 5 O has 12% (and gains 0.40 e), In with 5 O has 10% (and gains 0.35 e)", "closest_of_those_metals": "In–In at 2.88 Å, against 3.08 in the perfect film"}, "from_the_chosen_site_Å": 0.56, "film's_change": {"furthest_move": "O by 3.15 Å", "move_over_0.5_Å": "4 O and 3 In", "bonds_broken": "3 In–O", "bonds_made": "4 In–O and 1 Sn–O"}, "atoms_within_3.5_Å_xyz": "H 0.00 0.00 0.00; In 1.32 -1.44 -0.05; In -1.25 0.99 1.16; O -2.70 0.14 -0.08; O 2.51 0.10 1.05; O -0.38 -2.59 -1.03; In 0.79 0.69 -2.69; O 0.36 1.79 2.28; In -2.28 -1.63 -1.01; O 1.84 -1.14 -2.08; O -0.83 -0.67 -3.02; O -0.68 -0.65 3.08; O -1.55 2.83 0.12; O 1.41 -2.44 1.78; In 2.13 2.32 1.11; O -1.85 -2.52 1.18", "H's_wavenumbers_cm⁻¹": [1355, 760, 588], "trapped_electrons'_Kohn–Sham_level_eV": {"r²SCAN": -0.13, "HSE06": -0.63, "DD-PBE0": -1.22, "HISS": -1.14, "HSE06, relaxed": -0.74}, "formation_energy_eV": {"r²SCAN": 5.9, "HSE06": 5.75, "DD-PBE0": 5.47, "HISS": 6.06, "HSE06, relaxed": 5.68}, "of_which_the_images'_correction_in_r²SCAN_eV": 0.05, "to_add_for_a_free_energy_eV": {"note": "Those two gases can't be in equilibrium together. In H₂, water sets a far lower potential for O, which wasn't calculated."}}], "level_(+1/−1)_from_the_conduction_edge_eV": {"r²SCAN": 1.54, "HSE06": 1.48, "DD-PBE0": 1.2, "HISS": 1.29, "HSE06, relaxed": 1.43}, "that_level_with_the_lower_forms_one_hop_away_eV": {"r²SCAN": 1.9, "HSE06": 1.88, "DD-PBE0": 1.6, "HISS": 1.61, "HSE06, relaxed": 1.83}, "stable_charge_at_the_conduction_edge,_before_any_hop": {"r²SCAN": "+1", "HSE06": "+1", "DD-PBE0": "+1", "HISS": "+1", "HSE06, relaxed": "+1"}, "those_methods_agree_on_it": true, "formation_energy_of_this_site's_vacancy_with_no_H,_before_any_settling_elsewhere,_by_charge_eV": {"+2": {"r²SCAN": 3.03, "HSE06": 3.16, "DD-PBE0": 3.71, "HISS": 4.39, "HSE06, relaxed": 3.23}, "0": {"r²SCAN": 3.63, "HSE06": 3.41, "DD-PBE0": 3.42, "HISS": 3.93, "HSE06, relaxed": 3.4}}, "energy_of_filling_it_from_H₂,_for_each_H,_with_electrons_at_the_conduction_edge_eV": {"from charge 0 to +1": {"r²SCAN": -0.8, "HSE06": -0.61, "DD-PBE0": -0.35, "HISS": -0.44, "HSE06, relaxed": -0.57}, "from charge +2 to +1": {"r²SCAN": -0.2, "HSE06": -0.37, "DD-PBE0": -0.64, "HISS": -0.91, "HSE06, relaxed": -0.4}}, "notes": ["At charge 0, in r²SCAN, HSE06 and relaxed HSE06, the highest filled level lies over the conduction edge or within 0.6 eV of it, so in a larger cell the band may take its electrons.", "At charge −1, in r²SCAN, the highest filled level lies over the conduction edge or within 0.3 eV of it, so in a larger cell the band may take its electrons.", "At charge −1, a start whose charge was trapped further off, and so doesn't count as this defect's, lay 1.7 eV lower in the search.", "At charge −1, a start in which the vacancy or its H went to another place or bonding lay 0.2 eV lower in the search.", "At charge −1, the film doesn't go back once the defect is undone, but in r²SCAN stays 1.15 eV over where it began."], "note_on_the_runs": "A run of rough relaxations has up to four, with the time of all and the steps of the longest.", "run_times": ["rough r²SCAN relaxations of a search, in our DFT code, 55 runs (155 atoms): 73 to 2,394 s each on 4 vCPUs (AMD EPYC, AMD EPYC 9755, Intel Xeon).", "relaxations with a learned potential, and not DFT (155 atoms): 7 s on one shared H100.", "r²SCAN relaxation and single point, in our DFT code, 5 runs (155 atoms): 217 to 413 s each on 8 vCPUs (AMD EPYC, AMD EPYC 9755).", "single points in HSE06, DD-PBE0, HISS, with the search for lower states, in our DFT code, 4 runs (155 atoms): 38 to 149 s each on one H100.", "HSE06 relaxation and single point, in our DFT code, 4 runs (155 atoms): 22 to 63 s each on one H100.", "r²SCAN force constants by finite differences, in our DFT code, 3 runs (155 atoms): 171 to 252 s each on 8 vCPUs (AMD EPYC, AMD EPYC 9755, Intel Xeon).", "the molecule O₂ in each method, in our DFT code (2 atoms): 290 s on 8 vCPUs (AMD EPYC).", "the molecule H₂ in each method, in our DFT code (2 atoms): 97 s on 8 vCPUs (AMD EPYC).", "single points in r²SCAN, HSE06, DD-PBE0, HISS, with the search for lower states, in our DFT code (155 atoms): 3,739 s on 32 vCPUs (Intel Xeon).", "single points in HSE06, with the search for lower states, in our DFT code (155 atoms): 35 s on one H100."]}